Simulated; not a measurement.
{"formula": "BaAu2O4", "space_group": "I4_1/a", "property": "surface energy and band edges", "of": {"face": "(1 0 1)", "termination": "half a plane of Au, with Ba at 0.68 Å beneath it as cut"}, "method": {"name": "r²SCAN on a slab", "program": "dft", "known_error": "In our r²SCAN tests on ten faces, ionisation energies were 0.8 eV too low on average and up to 1.7 (MgO and ZnO), and seven faces' affinities 0.4 eV off on average and up to 1.2; the surface energy is untested."}, "notes": ["The band edges are the crystal's own, and leave out the face's states in the gap.", "The cut leaves half of one plane on each side, and a face that ends in a whole plane can have very different values.", "The cut breaks 15.3 Ba–O (2.76 to 2.77 Å) and 5.1 Au–O (2.01 Å) bonds per nm², for the two new faces together.", "The slab is bare and stoichiometric. A learned potential (PET-OMat) chose its cut and starting positions, from which r²SCAN relaxed it, with its middle held. A reconstruction may have been missed.", "The values leave out spin–orbit coupling.", "The remaining notes are on the crystal's structure and ground state.", "In our tests on compounds of Rh, Ir, Pd, Pt or Au with oxygen or a halogen, the gap in r²SCAN was typically 30 to 50% narrower than HSE06's, which may itself be too wide."], "caution": "Some of these results are doubtful; see the notes after them.", "structure": {"origin_choice": 2, "cell": {"a": 6.472, "c": 10.27}, "sites": [["Ba", "4a", 0, 0.25, 0.125], ["Au", "8d", 0, 0, 0.5], ["O", "16f", 0.1491, 0.0153, 0.3291]], "relaxed_in": "r²SCAN", "starting_structure": "a measured one from the Crystallography Open Database", "slab": {"atoms": 84, "thickness_A": 16.4, "surface_cell": {"a": 6.88, "b": 11.45, "gamma": 93.9}}}, "values": {"surface_energy_J_per_m2": 1.16, "ionisation_energy_eV": 4.51, "electron_affinity_eV": 2.67, "gap_at_face_eV": 1.43, "filled_surface_states_above_valence_top_eV": 0.41, "tensile_surface_stress_averaged_over_directions_N_per_m": 0.8, "outer_atoms_move_out_from_slab_middle_A": {"Au": -0.51}}, "ground_state": {"method": "r²SCAN", "program": "dft", "energy_above_hull_meV_per_atom": 0, "magnetic_order": "none"}, "notes_on_the_results": {"notes": ["Relaxing forms new O–O bonds of 1.43 Å.", "It moves O atoms by up to 1.2 Å, so the values are of a face that has rearranged, and may no longer end as it was cut.", "A calculation of the band edges in HSE06 failed.", "Another cut of this face, which the learned potential puts about as low or lower, wasn't calculated to the end or failed a check."]}, "run_times": {"this_property": ["The learned potential PET-OMat, first guess at the structure, which DFT may not use (14 atoms): 8 s on 4 vCPUs (Intel Xeon).", "The learned potential PET-OMat, screening and relaxations of candidate slabs, 3 runs (at most 128 atoms): from 83 s (1 face) to 6.6 min (12 faces) on 16 vCPUs (Intel Xeon), summing to 11 min.", "r²SCAN relaxation in a fixed cell, 10 runs (cell with vacuum): from 62 s (56 atoms, 6 k-points, 11 steps) to 9.3 min (112 atoms, 18 k-points, 7 steps) on 16 vCPUs (AMD EPYC), summing to 34 min.", "r²SCAN single point, 24 runs: from 10 s (28 atoms, 30 k-points) to 10 min (112 atoms, 45 k-points, cell with vacuum) on 16 vCPUs (AMD EPYC), summing to 55 min.", "r²SCAN single point (14 atoms, 60 k-points): 14 s on 4 vCPUs (AMD EPYC).", "r²SCAN single point with band energies, 3 runs (bands at 17 k-points, cell with vacuum): from 96 s (84 atoms, 6 k-points) to 7.6 min (140 atoms, 32 k-points) on 16 vCPUs (AMD EPYC), summing to 13 min.", "r²SCAN single point with band energies, 2 runs (14 atoms, bands at 1 k-point): 7 s (32 k-points) and 9 s (4×4×4 k-mesh) on 4 vCPUs (AMD EPYC).", "HSE06 single point with band energies (14 atoms, 4×4×4 k-mesh, bands at 2 k-points): 23 s on 16 vCPUs (AMD EPYC).", "HSE06 single point, 2 runs (84 atoms, 6 k-points, cell with vacuum): 1.8 to 4.7 h each on 32 vCPUs (AMD EPYC).", "HSE06 single point, unfinished (56 atoms, 4 k-points, cell with vacuum): 5.0 h on 16 vCPUs (AMD EPYC).", "HSE06 single point, unfinished (84 atoms, 8 k-points, cell with vacuum): 5.0 h on 32 vCPUs (AMD EPYC).", "Together these used 478 vCPU-hours.", "These runs were for 6 cuts of its faces together."]}}